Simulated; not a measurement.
{"formula": "Cs2Ag2ZrTe4", "space_group": "C222", "property": "effective masses", "method": {"name": "r²SCAN+rVV10 without spin–orbit coupling or phonons, as the bare bands' conductivity masses, averaged over each edge's carriers at 300 K", "program": "The DFT code and BoltzTraP2 26.3.1", "known_error": "In our tests against HSE06 with spin–orbit coupling, r²SCAN's mean masses were 8% off for the electrons of 12 semiconductors and 13% off for the holes of nine, which were mostly too light."}, "notes": ["A carrier's mass is the harmonic mean over directions.", "The distance to the next band is the least at one k-point, among the states within 0.1 eV of the edge.", "Spin–orbit coupling on its heavy atoms can change the masses markedly.", "Coordinates of k are in the reciprocal axes of the conventional cell.", "The remaining notes are on the crystal's structure and ground state.", "r²SCAN+rVV10 puts Cu's and Ag's filled d levels too high, so such a compound's gap is typically 0.6 to 1.1 eV too narrow, and can close."], "structure": {"cell": {"a": 6.547, "b": 15.207, "c": 6.543}, "sites": [["Cs", "4k", 0.25, 0.25, 0.2601], ["Ag", "2a", 0, 0, 0], ["Ag", "2c", 0.5, 0, 0.5], ["Zr", "2b", 0, 0.5, 0], ["Te", "8l", 0.2429, 0.3943, 0.7582]], "relaxed_in": "r²SCAN+rVV10", "starting_structure": "a measured one from the Crystallography Open Database"}, "values": {"electron_mass_mₑ": 0.63, "electron_masses_by_direction_mₑ": {"along a": 0.46, "along c": 0.67, "along b": 0.89}, "electron_density_of_states_mass_mₑ": 0.62, "effective_density_of_conduction_states_at_300_K_per_cm3": 1.2e+19, "conduction_bottom_at": "zone-boundary point k = (0, 1, 0)", "distance_to_the_next_conduction_band_eV": 0.52, "hole_mass_mₑ": 0.82, "hole_masses_by_direction_mₑ": {"along b": 0.51, "along c": 1.0, "along a": 1.4}, "hole_density_of_states_mass_mₑ": 0.86, "effective_density_of_valence_states_at_300_K_per_cm3": 2e+19, "valence_top_at": "zone-boundary point k = (0, 0, 0.5)", "distance_to_the_next_valence_band_eV": 0.48}, "ground_state": {"method": "r²SCAN+rVV10", "program": "dft", "energy_above_hull_meV_per_atom": 0, "magnetic_order": "none"}, "run_times": {"this_property": ["r²SCAN+rVV10 single point with band energies (9 atoms, 36 k-points, bands at 36 k-points): 28 s on 4 vCPUs (AMD EPYC).", "r²SCAN+rVV10 single point with band energies, 5 runs (9 atoms, 36 k-points): from 11 s (bands at 50 k-points) to 30 s (bands at 320 k-points) on 16 vCPUs (AMD EPYC), summing to 1.9 min.", "BoltzTraP2, band interpolation and Boltzmann transport (9 atoms, 4 bands, 493 irreducible k-points): 16 s on 4 vCPUs (AMD EPYC).", "Together these used 33 vCPU-minutes."]}}